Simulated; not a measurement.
{"material": "AlN with Ga on 4.17% of the cation sites and La on 4.17% of the cation sites, stress-free", "series": ["AlN with 2 X on cation sites and 2 La on cation sites, in a cell of 48 formula units, stress-free: the element X changes", "AlN with 2 Ga on cation sites and 2 X on cation sites, in a cell of 48 formula units, stress-free: the element X changes", "AlN with n Ga on cation sites and n La on cation sites, in a cell of 48 formula units, stress-free: the number n changes"], "method": "Plane-wave PAW DFT in our DFT code, with static nuclei, in a neutral periodic cell of 48 formula units, Al44Ga2La2N48. Structures were searched with the learned potential PET-MAD, which also proposed the steps, and relaxed on r²SCAN+rVV10's forces at the k-point (¼, ¼, ¼). Values in r²SCAN, PBEsol and LDA are each relaxed again in that functional, on its own lattice, and HSE06's are single points on the r²SCAN+rVV10 structures. Energies, gaps and charges are taken on four k-points that include Γ, after a search for lower electronic states, which also tries spin in the main method, and in the others if the gap is narrow. A gap is between the last filled and the first empty level there, a defect's included. The smooth cutoff is centred at 570 eV, or 510 eV in HSE06. The cell's size and c/a are free, and it keeps its hexagonal or cubic shape. The cations are in one fixed quasi-random arrangement. Coordinations are Hoppe's effective ones, with their weighted bond lengths. The layered structure is the wurtzite's own cell, relaxed with each column's mean buckling held at zero, so it needn't be a minimum. Rock salt and zinc blende have a quasi-random arrangement of their own. Two cells' levels are lined up by the mean electrostatic potential at their N atoms. There is no vibrational, surface or interface energy.", "known_errors": ["The checks against measurements give mean differences, for r²SCAN+rVV10 unless another method is named. Our marks were set beforehand. A value's is in brackets, and changes between compositions or stresses have to be within 50% of their size, with 80% going the right way.", "The lattice constant a, against AlScN and GaScN films: 0.8% off on 13 values (mark 1%); the changes are 31% off; 9 of 9 go the right way. This met our marks.", "The ratio c/a, against AlScN, AlBN, GaScN and ZnMgO films: 0.9% off on 20 values (mark 1.5%); the changes are 33% off; 12 of 12 go the right way. This met our marks.", "The HSE06 gap, against AlScN, AlBN, AlYN and ZnMgO films: 12% off on 13 values (mark 10%); the changes are 39% off; 7 of 8 go the right way. This missed our marks.", "The dopant's share past which rock salt is lower than wurtzite, against where it first appears in films: 33% off on 4 values (mark 25%). This missed our marks. It's 49% against 35 to 40% in AlScN, 37% against 58% in ZnMgO, and 19% against 30% in AlCrN.", "Other dopants weren't checked, nor the effects of vacancies or strain.", "VASP's r²SCAN+rVV10 differs by 1% on 7 energies (of 339 meV per formula unit on average).", "In undoped crystals, on 33 energies (of 350 meV per formula unit on average), the differences from the RPA are 3% for r²SCAN+rVV10, 5% for r²SCAN, 9% for PBEsol, 6% for LDA and 4% for HSE06.", "A doped cell's stress-free phases are searched twice, the second time harder. So a lower form may remain.", "Another quasi-random arrangement of the dopants changed 36 energies between phases by 5% on average, and 27 meV per formula unit at most."], "energy_over_the_wurtzite_phase_meV_per_formula_unit": {"layered hexagonal (held flat)": {"r²SCAN+rVV10": 276.6, "r²SCAN": 285.4, "PBEsol": 233.6, "LDA": 235.7, "HSE06": 271.4, "methods_agree_on_the_sign": "yes"}, "rock salt": {"r²SCAN+rVV10": 440.5, "r²SCAN": 481.1, "PBEsol": 334.2, "LDA": 329.8, "HSE06": 432.3, "methods_agree_on_the_sign": "yes"}, "zinc blende": {"r²SCAN+rVV10": 44.2, "r²SCAN": 44.7, "PBEsol": 41.4, "LDA": 41.5, "HSE06": 49.0, "methods_agree_on_the_sign": "yes"}}, "lowest_of_these": {"r²SCAN+rVV10": "wurtzite", "r²SCAN": "wurtzite", "PBEsol": "wurtzite", "LDA": "wurtzite", "HSE06": "wurtzite"}, "changes": {"from": "AlN, stress-free", "the layered hexagonal (held flat) phase's energy over the wurtzite phase's, in meV per formula unit": {"r²SCAN+rVV10": 59.2, "r²SCAN": 58.0, "PBEsol": 48.9, "LDA": 54.5, "HSE06": 55.5, "methods_agree_on_the_sign": "yes"}, "the rock salt phase's energy over the wurtzite phase's, in meV per formula unit": {"r²SCAN+rVV10": 139.6, "r²SCAN": 138.9, "PBEsol": 125.5, "LDA": 135.8, "HSE06": 141.9, "methods_agree_on_the_sign": "yes"}, "the zinc blende phase's energy over the wurtzite phase's, in meV per formula unit": {"r²SCAN+rVV10": -3.7, "r²SCAN": -3.6, "PBEsol": -3.1, "LDA": -3.6, "HSE06": -3.3, "methods_agree_on_the_sign": "yes"}, "the wurtzite phase's gap, in eV": {"r²SCAN+rVV10": -1.1, "r²SCAN": -1.09, "PBEsol": -0.98, "LDA": -1.11, "HSE06": -0.99, "methods_agree_on_the_sign": "yes"}, "the wurtzite phase's last filled and first empty levels, in eV": {"HSE06": [0.47, -0.51]}}, "phases": {"wurtzite": {"search": "PET-MAD relaxed 51 starts, of which 51 kept this phase, and r²SCAN+rVV10 refined 2.", "r²SCAN+rVV10": {"a_A": 3.143, "c_A": 5.04, "c_over_a": 1.604, "mean_u": 0.3816, "least_and_most_buckling_of_a_column_A": [0.34, 0.66], "volume_per_cation_site_A3": 21.55, "by_element": {"Al": {"coordination": 4.0, "bond_A": 1.897, "bader_charge_e": 2.5}, "Ga": {"coordination": 4.0, "bond_A": 1.951, "bader_charge_e": 1.64}, "La": {"coordination": 4.0, "bond_A": 2.292, "bader_charge_e": 1.81}, "N": {"coordination": 3.9, "bond_A": 1.901, "bader_charge_e": -2.43}}}, "r²SCAN": {"a_A": 3.147, "c_A": 5.047}, "PBEsol": {"a_A": 3.151, "c_A": 5.047}, "LDA": {"a_A": 3.126, "c_A": 5.007}, "gap_eV": {"r²SCAN+rVV10": 3.79, "r²SCAN": 3.81, "PBEsol": 3.13, "LDA": 3.31, "HSE06": 4.64}}, "layered hexagonal (held flat)": {"r²SCAN+rVV10": {"a_A": 3.331, "c_A": 4.257, "c_over_a": 1.278, "mean_u": 0.5, "least_and_most_buckling_of_a_column_A": [0.0, 0.0], "volume_per_cation_site_A3": 20.46, "by_element": {"Al": {"coordination": 4.4, "bond_A": 1.947, "bader_charge_e": 2.52}, "Ga": {"coordination": 4.5, "bond_A": 2.014, "bader_charge_e": 1.7}, "La": {"coordination": 4.9, "bond_A": 2.289, "bader_charge_e": 1.77}, "N": {"coordination": 4.3, "bond_A": 1.951, "bader_charge_e": -2.45}}}, "r²SCAN": {"a_A": 3.335, "c_A": 4.266}, "PBEsol": {"a_A": 3.343, "c_A": 4.254}, "LDA": {"a_A": 3.318, "c_A": 4.214}, "gap_eV": {"r²SCAN+rVV10": 3.14, "r²SCAN": 3.16, "PBEsol": 2.57, "LDA": 2.75, "HSE06": 3.91}, "last_filled_and_first_empty_levels'_shifts_from_the_wurtzite_phase_eV": {"HSE06": [0.81, 0.08]}}, "rock salt": {"search": "PET-MAD relaxed 51 starts, of which 51 kept this phase, and r²SCAN+rVV10 refined 2.", "r²SCAN+rVV10": {"a_A": 4.125, "volume_per_cation_site_A3": 17.55, "by_element": {"Al": {"coordination": 5.7, "bond_A": 2.032, "bader_charge_e": 2.53}, "La": {"coordination": 6.0, "bond_A": 2.313, "bader_charge_e": 1.76}, "Ga": {"coordination": 6.0, "bond_A": 2.095, "bader_charge_e": 1.76}, "N": {"coordination": 5.6, "bond_A": 2.04, "bader_charge_e": -2.47}}}, "r²SCAN": {"a_A": 4.13}, "PBEsol": {"a_A": 4.132}, "LDA": {"a_A": 4.098}, "gap_eV": {"r²SCAN+rVV10": 4.27, "r²SCAN": 4.25, "PBEsol": 3.48, "LDA": 3.59, "HSE06": 4.94}, "last_filled_and_first_empty_levels'_shifts_from_the_wurtzite_phase_eV": {"HSE06": [0.45, 0.75]}}, "zinc blende": {"search": "PET-MAD relaxed 51 starts, of which 51 kept this phase, and r²SCAN+rVV10 refined 2.", "r²SCAN+rVV10": {"a_A": 4.419, "volume_per_cation_site_A3": 21.58, "by_element": {"Al": {"coordination": 4.0, "bond_A": 1.898, "bader_charge_e": 2.49}, "La": {"coordination": 4.0, "bond_A": 2.295, "bader_charge_e": 1.79}, "Ga": {"coordination": 4.0, "bond_A": 1.955, "bader_charge_e": 1.62}, "N": {"coordination": 3.9, "bond_A": 1.901, "bader_charge_e": -2.42}}}, "r²SCAN": {"a_A": 4.425}, "PBEsol": {"a_A": 4.429}, "LDA": {"a_A": 4.394}, "gap_eV": {"r²SCAN+rVV10": 3.3, "r²SCAN": 3.35, "PBEsol": 2.67, "LDA": 2.69, "HSE06": 3.99}, "last_filled_and_first_empty_levels'_shifts_from_the_wurtzite_phase_eV": {"HSE06": [0.02, -0.63]}}}, "r²SCAN+rVV10_structure_of_the_wurtzite_phase": {"cell_A": [[9.428, 0.0, 0.0], [0.0, 10.887, 0.0], [0.0, 0.0, 10.079]], "fractional_positions": {"Al": "0.0001 0.0013 0.9992; 0.1657 0.2479 0.0000; 0.0027 0.1658 0.2502; 0.1596 0.4146 0.2423; 0.9963 0.9995 0.5001; 0.1589 0.2458 0.4985; 0.0001 0.1663 0.7489; 0.1622 0.4153 0.7618; 0.9973 0.5010 0.0007; 0.1636 0.7522 0.0015; 0.0044 0.6695 0.2484; 0.1650 0.9191 0.2479; 0.9940 0.4978 0.4978; 0.1650 0.7589 0.4977; 0.0032 0.6656 0.7500; 0.1656 0.9172 0.7502; 0.3319 0.0014 0.9997; 0.4998 0.2449 0.0011; 0.3300 0.1675 0.2491; 0.5066 0.4030 0.2411; 0.5084 0.2434 0.4960; 0.3319 0.1672 0.7490; 0.3322 0.5008 0.0005; 0.4960 0.7563 0.9929; 0.3279 0.6786 0.2425; 0.4948 0.9246 0.2473; 0.4987 0.7612 0.5122; 0.3295 0.6707 0.7624; 0.4997 0.9213 0.7519; 0.6678 0.0008 0.9993; 0.8349 0.2487 0.9996; 0.6694 0.1632 0.2488; 0.8362 0.4076 0.2489; 0.6714 0.9987 0.4993; 0.8338 0.2487 0.4982; 0.6682 0.1656 0.7491; 0.8371 0.4134 0.7505; 0.6697 0.4930 0.9929; 0.8389 0.7532 0.9925; 0.8400 0.9210 0.2471; 0.6736 0.4932 0.5116; 0.8364 0.7502 0.5127; 0.6663 0.6669 0.7467; 0.8344 0.9190 0.7514", "Ga": "0.3324 0.0024 0.4990; 0.4995 0.4116 0.7612", "La": "0.3347 0.5003 0.4974; 0.6641 0.6640 0.2529", "N": "0.0029 0.0043 0.1882; 0.1662 0.2491 0.1874; 0.9963 0.1620 0.4401; 0.1363 0.4014 0.4258; 0.0002 0.0003 0.6896; 0.1661 0.2520 0.6899; 0.0004 0.1662 0.9379; 0.1629 0.4151 0.9500; 0.9950 0.5029 0.1888; 0.1628 0.7537 0.1885; 0.0000 0.6664 0.4412; 0.1595 0.9215 0.4375; 0.0015 0.4993 0.6891; 0.1674 0.7508 0.6886; 0.0028 0.6652 0.9372; 0.1658 0.9173 0.9397; 0.3284 0.0046 0.1901; 0.4988 0.2387 0.1884; 0.3325 0.1741 0.4388; 0.5333 0.4009 0.4267; 0.3318 0.0009 0.6937; 0.5002 0.2450 0.6867; 0.3321 0.1670 0.9382; 0.4982 0.4120 0.9519; 0.3359 0.5016 0.1993; 0.4752 0.7698 0.1743; 0.3362 0.7009 0.4281; 0.5070 0.9205 0.4383; 0.3278 0.5025 0.7274; 0.4945 0.7533 0.7011; 0.3296 0.6694 0.9477; 0.5002 0.9230 0.9383; 0.6686 0.9980 0.1891; 0.8375 0.2437 0.1897; 0.6725 0.1609 0.4385; 0.8326 0.4159 0.4400; 0.6678 0.9994 0.6892; 0.8339 0.2486 0.6883; 0.6679 0.1670 0.9390; 0.8378 0.4134 0.9368; 0.6718 0.4684 0.1740; 0.8598 0.7645 0.1769; 0.6641 0.6655 0.4863; 0.8338 0.9117 0.4396; 0.6695 0.4961 0.6994; 0.8378 0.7520 0.6998; 0.6664 0.6662 0.9449; 0.8338 0.9202 0.9382"}}, "run_times": ["one phase's search with PET-MAD, and its r²SCAN+rVV10 relaxations in our DFT code, 6 runs (96 atoms): 87 to 177 s each on 8 vCPUs (AMD EPYC 9755, Intel Xeon).", "one route's r²SCAN+rVV10 relaxations and elastic bands in our DFT code, with starts and steps from PET-MAD (96 atoms): 758 s on 8 vCPUs (Intel Xeon 6975P-C).", "r²SCAN+rVV10 single points in our DFT code, with a search for lower electronic states and Bader charges (96 atoms): 436 s on 8 vCPUs (AMD EPYC 9755).", "the phases, bands and saddle relaxed again in r²SCAN, in our DFT code, with steps from PET-MAD (96 atoms): 287 s on 8 vCPUs (AMD EPYC 9755).", "r²SCAN single points in our DFT code, with a search for lower electronic states (96 atoms): 84 s on 8 vCPUs (AMD EPYC 9755).", "the phases, bands and saddle relaxed again in PBEsol, in our DFT code, with steps from PET-MAD (96 atoms): 517 s on 8 vCPUs (AMD EPYC 9755).", "PBEsol single points in our DFT code, with a search for lower electronic states (96 atoms): 63 s on 8 vCPUs (AMD EPYC 9755).", "the phases, bands and saddle relaxed again in LDA, in our DFT code, with steps from PET-MAD (96 atoms): 848 s on 8 vCPUs (AMD EPYC 9845).", "LDA single points in our DFT code, with a search for lower electronic states (96 atoms): 49 s on 8 vCPUs (AMD EPYC 9755).", "HSE06 single points in our DFT code, with a search for lower electronic states (96 atoms): 32 s on one H100."]}